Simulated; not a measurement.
{"formula": "Ba4MgZn", "space_group": "P4/mmm", "property": "Bader charges", "method": {"name": "r²SCAN, with Bader's analysis of the density", "program": "our DFT code", "known_error": "In our tests on over 100 crystals, our DFT code's and VASP's mean charges of an element differed by 0.01 e in the median, and by about 0.3 e at most, in perchlorates, where our DFT code's match a calculation with all the electrons."}, "notes": ["Sites are numbered by element in the order of the structure's list, and are given only where an element's atoms differ by 0.05 e or more.", "A Bader charge is not an oxidation state: in a salt it's usually smaller, and in an alloy it also counts how the atoms share the space.", "Our own script averages the atoms' charges, and gives any maximum of the density on a bond between two like atoms of a non-metal or metalloid to those atoms.", "Electrons between the atoms, as in an electride, count as an atom's unless the density has a maximum there."], "caution": "The crystal's structure or ground state is in some doubt; see the notes after the results.", "structure": {"cell": {"a": 4.233, "c": 15.773}, "sites": [["Ba", "2g", 0, 0, 0.3799], ["Ba", "2h", 0.5, 0.5, 0.1409], ["Mg", "1a", 0, 0, 0], ["Zn", "1d", 0.5, 0.5, 0.5]], "relaxed_in": "r²SCAN", "starting_structure": "a calculated one from the Open Quantum Materials Database"}, "values": {"mean_charges_e": {"Ba": 0.7, "Mg": -1.27, "Zn": -1.51}, "charges_of_unlike_sites_e": {"Ba1": 0.75, "Ba2": 0.64}, "mean_basin_volumes_Å3": {"Ba": 45.5, "Mg": 53.2, "Zn": 47.5}}, "ground_state": {"method": "r²SCAN", "program": "our DFT code", "energy_above_hull_meV_per_atom": null, "magnetic_order": "ferrimagnetic"}, "notes_on_the_results": {"notes": ["The remaining notes are on the crystal's structure and ground state.", "DFT often gives a metal weak moments that the real one lacks, so this one's may not be real."]}, "run_times": {"this_property": ["Our DFT code, r²SCAN single point with Bader charges (6 atoms, 324 k-points, spin-polarised): 65 s on 16 vCPUs (Intel Xeon)."]}}